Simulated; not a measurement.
{"material": "amorphous Nd₂O₃ on monolayer MoSe₂", "family": "amorphous insulators on monolayer channels", "design": {"channel": "MoSe2", "host": "Nd", "guest": null, "share": 0.4, "nitrogen": 0}, "what": "one periodic stack of amorphous Nd₂O₃ and monolayer MoSe₂, with two interfaces", "formula": "Mo12Nd44H8O70Se24", "method": "A stack is periodic, with one perfect trigonal prismatic sheet of 12 formula units between the two faces of a film of the insulator. The film was melted and quenched alone by the learned potential PET-MAD, with every mass set to 25 u, and four hydrogens on each face, which extra anions balance (two H₂O in an oxide). Restraints kept it within 21 Å, the anions apart, and each hydrogen on an anion near its face. That potential, with D3's dispersion, laid the sheet on the film and set the stack's height. Then r²SCAN+rVV10 relaxed its atoms for up to about eight steps at Γ, and r²SCAN at one other k-point lined up the sheet and the film's middle by the potentials at their atoms. The insulator's edges are medians over 6 cells of the glass alone, which PET-MAD quenched and r²SCAN relaxed. They are from PBE0 with 1/ε∞ of exact exchange, in one snapshot of PET-MAD's zero-point and 300 K vibrations. The sheet is cut from the 2H crystal, as r²SCAN+rVV10 relaxes that. Its edges are the free sheet's in HSE06, each moved as spin–orbit coupling moves r²SCAN's. The code is our DFT code, but for the crystal, the spin–orbit shifts and the glass's ε∞, which are VASP's.", "check_against_measurements": {"summary": "This method failed its check, against 20 barriers for holes by photoemission on MoS₂ and WS₂ of one or more layers. A change of insulator was 1.31 eV off (root mean square), where 0.5 was allowed and predicting no change gives 1.28. The values were 1.0 eV off, and the worst, one each of TiO₂ and ZnO, 2.5 eV. Three changes of channel on silica were 0.95 eV off, against 0.57. Six conduction edges by internal photoemission were from 0.4 eV too low to 1.4 eV too high. These figures are from before hydrogen was tethered to the anions in the melt. The channel's gap, which the barrier for electrons subtracts, is unchecked, as are the density, the permittivity and the bonds.", "properties": {}}, "known_limit": "Where our DFT code holds a lanthanide's 4f shell in the core, it uses pslibrary's PAW files with an added f projector. That projector was set by agreement with VASP, so a repeat in VASP isn't wholly independent.", "caveats": ["The barriers rest on the dipoles of the film's faces, which the potential and the assumed amount of hydrogen set, and the standard errors leave that out. The potential feels no long-range field, and nothing keeps a film unpolarised. So a stack's barriers are for the film's middle, between faces whose own can differ by 2 eV. An insulator that is grown on a sheet may meet it quite differently, and its screening of the sheet's gap isn't included.", "A stack has a gap if r²SCAN gives it over 0.3 eV at its one k-point. The others are averaged in, and the mean is unsound if they are the majority.", "The learned potential treated Nd as La. DFT has Nd with its 4f shell in the core, so the edges leave out any 4f levels.", "By our own rule, a cell is partly crystallised if its cations' strongest Bragg peak is over half a perfect crystal's. Glassy ones have 0.15 to 0.4 of it, and some lie between.", "The hybrid's gaps of these glasses can miss those of real films by about 2 eV either way. Silica's is 9.9 eV against a measured 8.9 (Afanas'ev and Stesmans, 2000).", "The quick quench leaves defects in some films, such as molecules of water, or silicon with under four anions."], "caution": "Some of these results are doubtful; see the notes after them.", "this_stack": {"electron_barrier_ev": 2.988, "hole_barrier_ev": 0.165, "r2scan_gap_at_one_k_point_ev": 0.91}, "mean_of_all_stacks": {"electron_barrier_ev": 3.216, "hole_barrier_ev": -0.063, "percent_with_a_gap": 87.5}, "partly_crystallised": false, "strongest_bragg_peak_of_the_cations": 0.435, "closest_pair_across_without_hydrogen": {"atoms": "Se–O", "angstrom": 2.76}, "hydrogens_on_no_anion": 0, "oxygens_with_two_or_more_hydrogens": 0, "quench_ps": 15.0, "structure_from_learned_potential": {"lattice_angstrom": [[11.46, 0.0, 0.0], [-5.73, 9.924, 0.0], [0.0, 0.0, 25.247]], "sites_fractional": [["Mo", 0.1461, 0.6597, 0.0475], ["Se", 0.8121, 0.3227, 0.9825], ["Se", 0.81, 0.3223, 0.1128], ["Mo", 0.3106, 0.9896, 0.0484], ["Se", 0.978, 0.6581, 0.982], ["Se", 0.9771, 0.6563, 0.1122], ["Mo", 0.1449, 0.1563, 0.0504], ["Se", 0.8107, 0.8234, 0.9827], ["Se", 0.8097, 0.8222, 0.1133], ["Mo", 0.3131, 0.4911, 0.0491], ["Se", 0.9777, 0.1546, 0.9851], ["Se", 0.9764, 0.1568, 0.115], ["Mo", 0.4772, 0.8228, 0.0479], ["Se", 0.1452, 0.4898, 0.9834], ["Se", 0.1446, 0.4925, 0.1129], ["Mo", 0.4795, 0.3237, 0.0493], ["Se", 0.1448, 0.9922, 0.9838], ["Se", 0.144, 0.9885, 0.1151], ["Mo", 0.6436, 0.6561, 0.0481], ["Se", 0.3125, 0.3221, 0.9853], ["Se", 0.3124, 0.3244, 0.1152], ["Mo", 0.8097, 0.989, 0.049], ["Se", 0.4771, 0.6558, 0.9824], ["Se", 0.4786, 0.6575, 0.1142], ["Mo", 0.6437, 0.1551, 0.0477], ["Se", 0.3119, 0.8249, 0.9816], ["Se", 0.3116, 0.8237, 0.1136], ["Mo", 0.8108, 0.49, 0.0474], ["Se", 0.4772, 0.1572, 0.9827], ["Se", 0.4773, 0.1558, 0.1133], ["Mo", 0.9779, 0.8244, 0.0484], ["Se", 0.6434, 0.4891, 0.9824], ["Se", 0.6464, 0.4915, 0.1138], ["Mo", 0.9777, 0.323, 0.0488], ["Se", 0.6453, 0.9893, 0.9819], ["Se", 0.6426, 0.9888, 0.1133], ["Nd", 0.7382, 0.9486, 0.6424], ["O", 0.6561, 0.2735, 0.5458], ["O", 0.5764, 0.8048, 0.2984], ["Nd", 0.0355, 0.4729, 0.2421], ["Nd", 0.0747, 0.1387, 0.457], ["Nd", 0.638, 0.8518, 0.8117], ["Nd", 0.4746, 0.5627, 0.2992], ["O", 0.2922, 0.834, 0.3948], ["Nd", 0.3921, 0.9895, 0.6271], ["Nd", 0.3617, 0.2231, 0.7139], ["O", 0.3354, 0.1839, 0.614], ["Nd", 0.2752, 0.1711, 0.8576], ["O", 0.9131, 0.2534, 0.7715], ["O", 0.1501, 0.872, 0.6159], ["O", 0.679, 0.5756, 0.2741], ["O", 0.7955, 0.268, 0.4434], ["Nd", 0.3518, 0.6746, 0.693], ["O", 0.1649, 0.0483, 0.5119], ["Nd", 0.195, 0.5985, 0.4043], ["O", 0.6609, 0.6399, 0.8191], ["O", 0.5959, 0.9823, 0.4608], ["Nd", 0.0281, 0.3431, 0.6636], ["O", 0.4403, 0.4028, 0.8504], ["O", 0.3525, 0.3809, 0.5184], ["Nd", 0.1042, 0.6622, 0.5858], ["O", 0.7944, 0.2162, 0.6638], ["O", 0.8577, 0.8784, 0.589], ["Nd", 0.8048, 0.7766, 0.5075], ["O", 0.162, 0.4896, 0.7309], ["Nd", 0.8555, 0.475, 0.4899], ["O", 0.1139, 0.7324, 0.2347], ["O", 0.1669, 0.9397, 0.852], ["Nd", 0.9438, 0.7739, 0.8384], ["O", 0.9795, 0.5622, 0.6686], ["O", 0.7115, 0.2349, 0.8504], ["O", 0.3189, 0.8709, 0.7114], ["Nd", 0.1678, 0.8615, 0.4682], ["O", 0.9783, 0.121, 0.6622], ["O", 0.941, 0.2427, 0.2636], ["O", 0.8633, 0.5524, 0.8448], ["O", 0.7224, 0.3345, 0.3394], ["O", 0.5182, 0.4388, 0.3617], ["O", 0.3368, 0.7649, 0.6085], ["O", 0.0847, 0.4714, 0.8447], ["O", 0.9722, 0.7075, 0.5234], ["Nd", 0.5851, 0.3121, 0.2703], ["Nd", 0.5807, 0.1437, 0.3992], ["Nd", 0.3247, 0.8968, 0.8034], ["O", 0.0754, 0.1822, 0.35], ["O", 0.4181, 0.6215, 0.3918], ["Nd", 0.7306, 0.3625, 0.6319], ["Nd", 0.7672, 0.1427, 0.5206], ["Nd", 0.8749, 0.7261, 0.2359], ["Nd", 0.6387, 0.3967, 0.8342], ["O", 0.8875, 0.9434, 0.258], ["O", 0.088, 0.7291, 0.7829], ["Nd", 0.4167, 0.1988, 0.5258], ["Nd", 0.7848, 0.5649, 0.3674], ["O", 0.4438, 0.2258, 0.4356], ["O", 0.3641, 0.3141, 0.2741], ["Nd", 0.4956, 0.5032, 0.4461], ["O", 0.8827, 0.8058, 0.7489], ["Nd", 0.7228, 0.012, 0.26], ["O", 0.8642, 0.9699, 0.4487], ["O", 0.1459, 0.0304, 0.7018], ["O", 0.4312, 0.4585, 0.7249], ["O", 0.0768, 0.4963, 0.3261], ["O", 0.9603, 0.7492, 0.3175], ["O", 0.6355, 0.5003, 0.6336], ["O", 0.1334, 0.9798, 0.3999], ["O", 0.6106, 0.9838, 0.5809], ["O", 0.0008, 0.1841, 0.5383], ["O", 0.7336, 0.0633, 0.3484], ["Nd", 0.614, 0.8466, 0.3907], ["Nd", 0.221, 0.8847, 0.3157], ["Nd", 0.4495, 0.8187, 0.5235], ["O", 0.2153, 0.6456, 0.5014], ["O", 0.1959, 0.222, 0.7812], ["Nd", 0.9168, 0.2194, 0.8599], ["Nd", 0.1536, 0.4141, 0.5293], ["O", 0.1498, 0.2874, 0.88], ["Nd", 0.6589, 0.6016, 0.716], ["Nd", 0.6693, 0.154, 0.746], ["O", 0.1585, 0.0307, 0.2908], ["O", 0.7081, 0.5454, 0.466], ["Nd", 0.1184, 0.1892, 0.2545], ["Nd", 0.9414, 0.9325, 0.3507], ["O", 0.4226, 0.1523, 0.7956], ["Nd", 0.2905, 0.4589, 0.8011], ["O", 0.8245, 0.475, 0.2248], ["O", 0.9572, 0.4195, 0.5651], ["O", 0.434, 0.1098, 0.3269], ["O", 0.5642, 0.6788, 0.5196], ["Nd", 0.0644, 0.8035, 0.7006], ["Nd", 0.9282, 0.281, 0.3635], ["Nd", 0.9793, 0.0586, 0.7504], ["O", 0.3597, 0.9664, 0.5259], ["O", 0.8743, 0.0065, 0.8381], ["O", 0.6091, 0.1342, 0.2279], ["Nd", 0.9639, 0.4981, 0.7706], ["O", 0.4124, 0.7037, 0.7857], ["O", 0.713, 0.9652, 0.7341], ["O", 0.5368, 0.1761, 0.6804], ["O", 0.2462, 0.468, 0.2382], ["O", 0.5548, 0.9902, 0.8209], ["O", 0.1035, 0.3673, 0.4379], ["O", 0.7178, 0.4155, 0.747], ["O", 0.244, 0.4765, 0.6176], ["Nd", 0.093, 0.049, 0.6014], ["Nd", 0.3144, 0.2085, 0.3582], ["Nd", 0.4696, 0.5245, 0.5965], ["O", 0.9812, 0.5961, 0.4183], ["O", 0.7368, 0.7376, 0.3879], ["O", 0.5666, 0.7094, 0.6605], ["H", 0.2872, 0.474, 0.2042], ["H", 0.5774, 0.1162, 0.1918], ["H", 0.8029, 0.4482, 0.1882], ["H", 0.1618, 0.7652, 0.2016], ["H", 0.1803, 0.3471, 0.91], ["H", 0.637, 0.1391, 0.8501], ["H", 0.5757, 0.5765, 0.8371], ["H", 0.0908, 0.5269, 0.8744]]}, "structure_after_r2scan": {"lattice_angstrom": [[11.46, 0.0, 0.0], [-5.73, 9.924, 0.0], [0.0, 0.0, 25.247]], "sites_fractional": [["Mo", 0.1437, 0.6422, 0.0419], ["Se", 0.811, 0.3064, 0.9766], ["Se", 0.8094, 0.3073, 0.1086], ["Mo", 0.3101, 0.9742, 0.0425], ["Se", 0.9769, 0.6419, 0.9756], ["Se", 0.9778, 0.6416, 0.1074], ["Mo", 0.1434, 0.1407, 0.0444], ["Se", 0.8089, 0.8075, 0.9774], ["Se", 0.8098, 0.8041, 0.1096], ["Mo", 0.3103, 0.4735, 0.0435], ["Se", 0.9737, 0.1363, 0.9794], ["Se", 0.9769, 0.1412, 0.1106], ["Mo", 0.4768, 0.8064, 0.0433], ["Se", 0.1434, 0.4732, 0.9778], ["Se", 0.1425, 0.476, 0.1083], ["Mo", 0.4779, 0.3073, 0.0433], ["Se", 0.1438, 0.9765, 0.9772], ["Se", 0.1437, 0.9727, 0.1093], ["Mo", 0.6427, 0.6385, 0.043], ["Se", 0.3104, 0.306, 0.9782], ["Se", 0.3116, 0.3079, 0.1098], ["Mo", 0.8086, 0.9722, 0.0452], ["Se", 0.4762, 0.6392, 0.977], ["Se", 0.4767, 0.6395, 0.1094], ["Mo", 0.6436, 0.1399, 0.0428], ["Se", 0.3117, 0.8084, 0.9763], ["Se", 0.3095, 0.8073, 0.1084], ["Mo", 0.8109, 0.4743, 0.0421], ["Se", 0.477, 0.1411, 0.9765], ["Se", 0.4767, 0.1398, 0.1085], ["Mo", 0.9773, 0.808, 0.0424], ["Se", 0.643, 0.473, 0.9762], ["Se", 0.6451, 0.4731, 0.109], ["Mo", 0.9762, 0.3064, 0.0435], ["Se", 0.6448, 0.9728, 0.9775], ["Se", 0.6416, 0.9736, 0.1099], ["Nd", 0.7441, 0.9672, 0.6401], ["O", 0.6501, 0.2981, 0.5525], ["O", 0.5734, 0.8284, 0.305], ["Nd", 0.0563, 0.484, 0.2479], ["Nd", 0.0495, 0.1362, 0.4595], ["Nd", 0.6431, 0.8606, 0.8087], ["Nd", 0.5218, 0.6013, 0.3133], ["O", 0.2805, 0.8331, 0.4039], ["Nd", 0.387, 0.9917, 0.626], ["Nd", 0.3595, 0.2195, 0.7112], ["O", 0.329, 0.1772, 0.6172], ["Nd", 0.2604, 0.1763, 0.8536], ["O", 0.9155, 0.2556, 0.7652], ["O", 0.1395, 0.8699, 0.6148], ["O", 0.6904, 0.5682, 0.2736], ["O", 0.7853, 0.2717, 0.4524], ["Nd", 0.3385, 0.6813, 0.6882], ["O", 0.1615, 0.0677, 0.5145], ["Nd", 0.2074, 0.6045, 0.4102], ["O", 0.6736, 0.6541, 0.823], ["O", 0.5955, 0.9907, 0.4657], ["Nd", 0.0266, 0.3473, 0.662], ["O", 0.4368, 0.3988, 0.8569], ["O", 0.3589, 0.3955, 0.5215], ["Nd", 0.1029, 0.6651, 0.5835], ["O", 0.7899, 0.2107, 0.654], ["O", 0.8568, 0.883, 0.5919], ["Nd", 0.8094, 0.7817, 0.5116], ["O", 0.171, 0.4889, 0.7301], ["Nd", 0.8513, 0.4803, 0.493], ["O", 0.1281, 0.7478, 0.2424], ["O", 0.1591, 0.944, 0.8514], ["Nd", 0.9382, 0.7617, 0.8309], ["O", 0.9913, 0.5638, 0.6707], ["O", 0.701, 0.2345, 0.8426], ["O", 0.3101, 0.8702, 0.7094], ["Nd", 0.1778, 0.8872, 0.4741], ["O", 0.9859, 0.1296, 0.662], ["O", 0.9338, 0.2612, 0.2721], ["O", 0.8549, 0.5383, 0.838], ["O", 0.7219, 0.3394, 0.3455], ["O", 0.5324, 0.4393, 0.3661], ["O", 0.3276, 0.7686, 0.6056], ["O", 0.1031, 0.4616, 0.8471], ["O", 0.9816, 0.7178, 0.5181], ["Nd", 0.5667, 0.3172, 0.2836], ["Nd", 0.5797, 0.1517, 0.407], ["Nd", 0.3189, 0.9229, 0.7982], ["O", 0.0649, 0.1816, 0.359], ["O", 0.4309, 0.6339, 0.3991], ["Nd", 0.7226, 0.3736, 0.6419], ["Nd", 0.7555, 0.1664, 0.5337], ["Nd", 0.8919, 0.7302, 0.2434], ["Nd", 0.6263, 0.3961, 0.8168], ["O", 0.8865, 0.9604, 0.2634], ["O", 0.0908, 0.7285, 0.7823], ["Nd", 0.4111, 0.213, 0.5301], ["Nd", 0.7873, 0.5644, 0.371], ["O", 0.4411, 0.2359, 0.4404], ["O", 0.3595, 0.3325, 0.2831], ["Nd", 0.5004, 0.5077, 0.4495], ["O", 0.881, 0.8024, 0.7465], ["Nd", 0.7273, 0.0392, 0.2724], ["O", 0.855, 0.9401, 0.4446], ["O", 0.1446, 0.0253, 0.705], ["O", 0.4701, 0.4408, 0.7423], ["O", 0.1083, 0.5115, 0.3303], ["O", 0.9671, 0.7518, 0.3247], ["O", 0.6296, 0.5171, 0.6406], ["O", 0.1381, 0.9882, 0.4023], ["O", 0.5954, 0.986, 0.5855], ["O", 0.9765, 0.1861, 0.5377], ["O", 0.7375, 0.0817, 0.359], ["Nd", 0.6278, 0.8649, 0.3977], ["Nd", 0.2178, 0.8934, 0.3259], ["Nd", 0.45, 0.828, 0.5249], ["O", 0.2168, 0.6436, 0.5048], ["O", 0.1923, 0.2303, 0.7791], ["Nd", 0.9109, 0.2227, 0.8526], ["Nd", 0.1484, 0.4138, 0.5309], ["O", 0.1229, 0.264, 0.8904], ["Nd", 0.6437, 0.6401, 0.7152], ["Nd", 0.6753, 0.1536, 0.7422], ["O", 0.1549, 0.0379, 0.2963], ["O", 0.7208, 0.5682, 0.4634], ["Nd", 0.1045, 0.1972, 0.2675], ["Nd", 0.9419, 0.9345, 0.3531], ["O", 0.4163, 0.1581, 0.7944], ["Nd", 0.3113, 0.4661, 0.7942], ["O", 0.8788, 0.5179, 0.2172], ["O", 0.9569, 0.4267, 0.5656], ["O", 0.4271, 0.116, 0.3337], ["O", 0.57, 0.6908, 0.5189], ["Nd", 0.0619, 0.799, 0.6996], ["Nd", 0.9257, 0.3147, 0.373], ["Nd", 0.9802, 0.0578, 0.7476], ["O", 0.3649, 0.985, 0.5285], ["O", 0.8702, 0.0146, 0.8353], ["O", 0.6209, 0.1658, 0.2317], ["Nd", 0.9723, 0.496, 0.7685], ["O", 0.4541, 0.6871, 0.7681], ["O", 0.7257, 0.9642, 0.7311], ["O", 0.533, 0.1757, 0.6816], ["O", 0.2071, 0.419, 0.2196], ["O", 0.5403, 0.9809, 0.8147], ["O", 0.1084, 0.3703, 0.4414], ["O", 0.7413, 0.39, 0.7401], ["O", 0.2466, 0.4818, 0.6181], ["Nd", 0.0908, 0.0457, 0.6047], ["Nd", 0.3065, 0.2127, 0.3647], ["Nd", 0.4745, 0.5458, 0.5935], ["O", 0.9603, 0.5385, 0.4141], ["O", 0.7176, 0.7319, 0.3694], ["O", 0.5522, 0.7228, 0.6557], ["H", 0.298, 0.4346, 0.2167], ["H", 0.5495, 0.1125, 0.2071], ["H", 0.8028, 0.4376, 0.2028], ["H", 0.1796, 0.7848, 0.2104], ["H", 0.1637, 0.3615, 0.89], ["H", 0.6257, 0.1401, 0.8444], ["H", 0.5947, 0.5939, 0.8444], ["H", 0.0989, 0.5315, 0.867]]}, "definitions": "The barrier for holes is the channel's valence edge less the insulator's, and that for electrons is the insulator's conduction edge less the channel's. By our own rule, the glass's valence edge passes over one filled level for every 20 anions, which in oxides usually puts it 0.2 to 0.7 eV under the highest, and with nitrogen can put it further. Its conduction edge passes over up to as many empty levels that are spread over fewer than ten atoms.", "notes_on_the_results": {"caveats": ["Half or more of this design's stacks partly crystallised, so its mean barriers aren't those of a wholly amorphous insulator."]}, "run_times": ["r²SCAN and HSE06 on the channel in our DFT code, 2 runs (3 to 12 atoms): 10 to 58 s each on 16 vCPUs (AMD EPYC).", "melt, quench and vibrations of the glass with PET-MAD, 6 runs (95 atoms): 1,860 to 2,078 s each on 4 vCPUs (AMD EPYC).", "r²SCAN relaxation of the glass in our DFT code, 6 runs (95 atoms): 143 to 691 s each on 16 vCPUs (AMD EPYC, Intel Xeon).", "levels of the glass in our DFT code, once with HSE06 and twice with dielectric-dependent PBE0, 6 runs (95 atoms): 255 to 420 s each on 16 vCPUs (AMD EPYC, Intel Xeon).", "melt and quench of the film with PET-MAD, 16 runs (122 atoms): 848 to 1,740 s each on 4 vCPUs (AMD EPYC, Intel Xeon).", "relaxation of the sheet on the film with PET-MAD and D3, 16 runs (158 atoms): 372 to 625 s each on 4 vCPUs (AMD EPYC).", "r²SCAN+rVV10 relaxation of the stack in our DFT code, 16 runs (158 atoms): 96 to 203 s each on 16 vCPUs (AMD EPYC, Intel Xeon)."]}